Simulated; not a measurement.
{"formula": "CrB2", "space_group": "P6/mmm", "property": "the elastic constants, and the bulk, shear and Young's moduli", "method": {"name": "small strains, starting from the crystal as relaxed in MS2", "program": "VASP 6.6.1", "run_in": "MS2", "as_run": ["VASP strained the relaxed crystal, in MS2."], "in_general": "The cell is strained slightly along each independent direction, its atoms are relaxed, and the elastic constants are read from the stresses, in the ground state's own method and magnetic order. The moduli are Hill's means for a dense polycrystal at 0 K. They say how a perfect crystal gives at first, and nothing of when it yields or breaks. Our DFT code, VASP or ABINIT gives the forces and stresses, and our own scripts fit the constants to them. Outside our DFT code they also relax the atoms, and they correct VASP's stress for its cutoff.", "caveats": ["In our tests on magnetic metals, MS2's runs in VASP on one structure settled in states up to 0.17 eV per atom apart."]}, "notes": ["VASP strained the relaxed crystal, in MS2."], "structure": {"cell": {"a": 2.948, "c": 3.079}, "sites": [["Cr", "1a", 0, 0, 0], ["B", "2d", "1/3", "2/3", 0.5]], "relaxed_in": "MS2", "starting_structure": "a measured one from the Crystallography Open Database"}, "values": {"bulk_modulus_in_GPa": 251, "shear_modulus_in_GPa": 218, "Young's_modulus_in_GPa": 506}, "notes_on_the_results": {"notes": ["Elastic constants in GPa (atoms relaxed under strains of about 2%, x along a and y in the plane of a and b, averaged over magnetic domains): C₁₁ = 661, C₁₂ = 98.2, C₁₃ = 86.4, C₃₃ = 437, C₄₄ = 171.", "A polycrystal, by Hill's mean: bulk modulus 251 GPa, shear modulus 218 GPa, Young's modulus 506 GPa, Poisson's ratio 0.16."]}, "run_times": {"this_calculation": ["The learned potential PET-OMat, finite-difference Hessian to precondition DFT's relaxation, 7 runs (6 atoms): 9 to 11 s each on 4 vCPUs (AMD EPYC), summing to 75 s.", "VASP, MS2 relaxation in a fixed cell for the elastic constants, 7 runs (6 atoms, 7,084 k-points, spin-polarised): from 14 min (2 steps) to 43 min (3 steps) on 32 vCPUs, summing to 3.7 h.", "Together these used 118 vCPU-hours."]}}